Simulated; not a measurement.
{"formula": "Mg2RhBi5", "space_group": "Cmcm", "property": "relaxed structure and formation energy", "method": {"name": "r²SCAN+rVV10", "program": "dft"}, "notes": ["The values with spin–orbit coupling rest on a further run, with no atom moved. All the others leave it out. In our tests on four compounds of Pb, formation energies lay 0.12 eV per atom below measured enthalpies on average without the coupling, and 0.03 below with it.", "The hull is built from a list of measured and predicted phases of these elements, in the same method. Most of those were relaxed by a learned potential and then loosely by DFT, which in a few left the potential's cell as it was.", "In our tests the cohesive energies of 22 transition metals missed by 0.4 eV per atom on average, and a compound carries its elements' errors in proportion.", "Without spin–orbit coupling, which lowers free atoms of Tl, Pb, Bi and Po, the cohesive energy is too high.", "The states at the Fermi level are averaged over about 0.1 eV.", "A label such as Bi1 counts that element's sites, in the structure's order.", "The formation energy is relative to hcp Mg, fcc Rh and rhombohedral Bi.", "Our list of phases has no other structure of this formula, so none was compared."], "values": {"formation_energy_eV_per_atom": -0.113, "energy_above_hull_meV_per_atom": 104, "cohesive_energy_eV_per_atom": 2.89, "band_gap_eV": 0.0, "states_at_fermi_level_per_eV_per_atom": 0.42, "unenhanced_sommerfeld_coefficient_mJ_per_K2_per_mol_of_atoms": 0.99, "density_g_per_cm3": 9.06, "volume_Å3_per_atom": 27.4, "magnetic_order": "none", "formation_energy_with_spin_orbit_eV_per_atom": -0.092, "band_gap_with_spin_orbit_eV": 0.0, "states_at_fermi_level_with_spin_orbit_per_eV_per_atom": 0.47, "dimensions_of_bonding": 3, "is_polar": false, "nearest_neighbours_Å": {"Rh–Bi": 2.71, "Mg–Rh": 2.78, "Bi–Bi": 3.08}, "neighbours": {"Mg": "2 Rh at 2.78 Å, 6 Bi at 2.98 to 3.28 Å and 1 Mg at 3.22 Å [2 more Bi at 3.90 Å]", "Rh": "5 Bi (1 at 2.71, 2 at 2.86 and 2 at 2.87 Å) and 4 Mg at 2.78 Å", "Bi1": "3 Rh (1 at 2.71 and 2 at 2.86 Å) and 6 Mg (2 at 3.14 and 4 at 3.28 Å)", "Bi2": "1 Rh at 2.87 Å, 3 Mg (1 at 2.98 and 2 at 3.00 Å) and 5 Bi (1 at 3.27, 2 at 3.52 and 2 at 3.70 Å)", "Bi3": "6 Bi at 3.08 to 3.70 Å"}, "lowest_mixture_of_other_formulas": [{"formula": "Mg3Bi2", "space_group": "P-3m1", "share_of_atoms": 0.417, "formation_energy_eV_per_atom": -0.31, "structure_is_from": "the Materials Project"}, {"formula": "RhBi2", "space_group": "P2_1/c", "share_of_atoms": 0.375, "formation_energy_eV_per_atom": -0.232, "structure_is_from": "the Materials Project"}, {"formula": "Bi", "share_of_atoms": 0.208}], "energy_above_that_mixture_meV_per_atom": 104}, "structure": {"cell": {"a": 4.255, "b": 9.234, "c": 22.318}, "sites": [["Mg", "8f", 0, 0.2332, 0.1779], ["Rh", "4c", 0, 0.819, 0.25], ["Bi", "4c", 0, 0.5257, 0.25], ["Bi", "8f", 0, 0.0687, 0.6303], ["Bi", "8f", 0, 0.3373, 0.5346]], "relaxed_in": "r²SCAN+rVV10", "before_relaxation": {"source": "a calculated one from the Alexandria database", "space_group": "Cmcm", "cell": {"a": 4.264, "b": 9.563, "c": 21.882}, "sites": [["Mg", "8f", 0, 0.2345, 0.1766], ["Rh", "4c", 0, 0.8204, 0.25], ["Bi", "4c", 0, 0.5283, 0.25], ["Bi", "8f", 0, 0.0635, 0.6271], ["Bi", "8f", 0, 0.341, 0.5347]]}}, "notes_on_the_results": {"notes": ["DFT reaches this structure both by itself and after a learned potential has taken the relaxation's first steps. No distortion of lower symmetry was looked for, except any that an order of spins or orbitals brings, so the crystal may be unstable against one.", "No lower state came from starting with parallel or opposed spins."], "on_the_method": {"known_error": "On compounds with a large volume per atom in our tests, it missed measured formation enthalpies by 0.06 eV per atom and volumes by 1.7% on average. Its competing phases and elements may have used any of our builds. Put on one zero, their energies agreed within 0.13 meV per atom in nine of ten, but about one magnetic run in fifty ended in another state."}}, "run_times": {"relaxation_and_ground_state": ["The learned potential PET-MAD, first guess at the structure, which DFT may not use (16 atoms): 12 s on 4 vCPUs (AMD EPYC).", "r²SCAN+rVV10 single point, 3 runs (16 atoms): from 30 s to 52 s (both of those: 24 k-points, spin-polarised) on 4 vCPUs (Intel Xeon), summing to 2.0 min.", "r²SCAN+rVV10 single point, 7 runs: from 9 s (16 atoms, 80 k-points, spin-polarised, light settings) to 75 s (32 atoms, 48 k-points, spin-polarised, light settings) on 16 vCPUs, summing to 3.3 min.", "r²SCAN+rVV10 relaxation, 2 runs (16 atoms): 10 s (40 k-points, 7 steps) and 46 s (80 k-points, 8 steps) on 16 vCPUs.", "r²SCAN+rVV10 single point with band energies (16 atoms, 120 k-points, bands at 152 k-points): 46 s on 16 vCPUs (Intel Xeon).", "r²SCAN+rVV10 single point with density of states (16 atoms, 60 k-points, 480-point k-mesh for the density of states): 24 s on 16 vCPUs (Intel Xeon).", "r²SCAN+rVV10+SOC single point with density of states (16 atoms, 60 k-points, 480-point k-mesh for the density of states): 1.9 min on 16 vCPUs (Intel Xeon).", "Together these used 2.1 vCPU-hours."]}}